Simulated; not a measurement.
{"formula": "ScAsS3", "space_group": "Pnma", "property": "point defect", "of": {"defect": "interstitial H"}, "method": {"name": "DD-RSH-CAM supercell at one k-point, with the atoms held where r²SCAN+rVV10 left them after a search in PBEsol, and corrected for its size", "program": "VASP 6.6.1, with our DFT code for the band gap and the permittivities, and pydefect 0.10.1 for the correction", "known_error": "Hydrogen's levels were 0.13 eV from measured ones on average in eight semiconductors."}, "notes": ["Charges from +1 to −1 were calculated, in a supercell of 60 atoms whose images lie 9.5 Å apart. There, at one mean-value k-point, away from Γ, VASP relaxed ten defect structures with PBEsol, and then, with r²SCAN+rVV10, the best at each charge that the defect held. A relaxation stops, often at its first step in the second functional, once it is predicted to gain under 4 meV more in the first or 8 meV in the second, and that gain is counted. One that runs out of steps may have up to 50 meV left. The size correction (after Kumagai and Oba) uses a static permittivity of 14 to 21 by axis.", "Only its likeliest places were calculated, so a lower one may have been missed. Only the nearest neighbours are listed, so longer bonds may be left out."], "caution": "The crystal's structure or ground state is in some doubt; see the notes after the results.", "structure": {"cell": {"a": 9.532, "b": 3.614, "c": 12.889}, "sites": [["Sc", "4c", 0.1503, 0.25, 0.0364], ["As", "4c", 0.0607, 0.25, 0.639], ["S", "4c", 0.1624, 0.25, 0.478], ["S", "4c", 0.304, 0.25, 0.2062], ["S", "4c", 0.4926, 0.25, 0.6183]], "relaxed_in": "r²SCAN+rVV10", "starting_structure": "a calculated one from the Alexandria database"}, "values": {"host_band_gap_eV": 1.81, "stable_charges": [1, -1], "transition_levels": [{"charges": "+1/-1", "above_valence_band_eV": 1.58, "below_conduction_band_eV": 0.23}]}, "ground_state": {"method": "r²SCAN+rVV10", "program": "our DFT code", "energy_above_hull_meV_per_atom": 48, "magnetic_order": "none"}, "notes_on_the_results": {"notes": ["VASP then ran DD-RSH-CAM on three of the defect's structures and on the perfect cell, with the atoms held. Those are the states that were stable in r²SCAN or might become so, and the hybrid hasn't tested any other charge. The valence-band top is the perfect cell's highest level, moved by r²SCAN's step from its k-point to the true top, and the gap of 1.8 eV is DD-RSH-CAM's by our DFT code. DD-RSH-CAM's share of exact exchange falls from 100% at short range to 13% at long range, which is the inverse of the crystal's electronic permittivity, and is half way between at 0.4 Å.", "As the Fermi level rises through the gap, the defect's charge goes from +1 to −1. (+1/−1) lies 1.58 eV above the valence-band top and 0.23 eV below the conduction-band bottom. It takes more than one electron at once (negative U), and there the charge 0 lies 0.20 eV higher by a hydrogen-like estimate.", "Counting from the valence-band top, the study from r²SCAN+rVV10's energies, in HSE06's gap of 1.6 eV, has (+1/−1) at 1.42 eV. That puts (+1/−1) 0.17 eV below HSE06's conduction-band bottom.", "At a charge of +1, it has 1 S at 1.38 Å, and one As atom has moved 0.9 Å away from it. At a charge of −1, it has 1 As at 1.53 Å.", "The remaining notes are on the crystal's structure and ground state.", "At its size, the gap in r²SCAN+rVV10 is typically 20 to 40% too narrow, by our tests, and can be under half the real one."]}, "run_times": {"this_property": ["Our DFT code, r²SCAN DFPT permittivity and Born charges with their ground state (20 atoms, 60 k-points, further k-points of its own for the field's response): 1.7 min on 16 vCPUs (AMD EPYC).", "Our DFT code, RPA@r²SCAN dielectric matrix at one q-point with its ground state (20 atoms, 3 k-points, 1,852 empty bands, 150 eV screening cutoff): 75 s on 16 vCPUs (AMD EPYC).", "Our DFT code, DD-RSH-CAM single point (20 atoms, 48 k-points): 2.1 min on 32 vCPUs (AMD EPYC).", "Our DFT code, DD-RSH-CAM's screened stand-in single point with band energies (20 atoms, 48 k-points, bands at 2 k-points): 2.0 min on 32 vCPUs (AMD EPYC).", "Our DFT code, r²SCAN single point, 2 runs (20 atoms): 14 s (20 k-points) and 29 s (84 k-points) on 4 vCPUs (AMD EPYC).", "Our DFT code, r²SCAN single point with band energies (20 atoms, 20 k-points, bands at 66 k-points): 11 s on 16 vCPUs (AMD EPYC).", "Our DFT code, r²SCAN single point with band energies, 5 runs (20 atoms): from 13 s (20 k-points, bands at 5 k-points) to 19 s (20 k-points, bands at 14 k-points) on 4 vCPUs (AMD EPYC), summing to 83 s.", "Our DFT code, HSE06 single point with band energies (20 atoms, 48 k-points, bands at 2 k-points): 2.0 min on 32 vCPUs (AMD EPYC).", "Our DFT code, r²SCAN DFPT Γ-point phonons, permittivity and Born charges with their ground state (20 atoms, 60 k-points, further k-points of its own for the field's response): 2.6 min on 16 vCPUs (AMD EPYC).", "pydefect, finite-size charge corrections, 12 runs: 2 to 3 s each on 4 vCPUs, summing to 29 s.", "Its runs, timed or not, include those on the perfect crystal, and the semilocal search for the defect's structures."]}}